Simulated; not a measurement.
{"formula": "GeP2", "space_group": "Pbam", "property": "point defect", "of": {"defect": "As on P's site", "site": ["P", "4h", 0.1123, 0.6121, 0.5]}, "method": {"name": "r²SCAN+rVV10 supercell at one k-point, searched from several starting structures in PBEsol, corrected for its size, and set against HSE06's band edges", "program": "VASP 6.6.1, with our DFT code for the band edges and the permittivity, and pydefect 0.10.1 for the correction"}, "notes": ["Charges from +2 to −2 were calculated, in a supercell of 72 atoms whose images lie 10.1 Å apart. There, at one mean-value k-point, away from Γ, VASP relaxed 15 defect structures with PBEsol, and then, with r²SCAN+rVV10, the best at each charge that the defect held. A relaxation stops, often at its first step in the second functional, once it is predicted to gain under 4 meV more in the first or 8 meV in the second, and that gain is counted. One that runs out of steps may have up to 50 meV left. The size correction (after Kumagai and Oba) uses a static permittivity of 9.5 to 12.1 by axis. Of three sites it is on the one that is lowest at a charge of 0, by 0.16 and 0.18 eV in PBEsol. Its other charges were started only there, and on another site its levels may differ. Of the four sites that P has, only three were calculated.", "An electron that might trap itself beside it wasn't sought. Only the nearest neighbours are listed, so longer bonds may be left out.", "The remaining notes are on the crystal's structure and ground state.", "The gap in r²SCAN+rVV10 is typically 20 to 30% too narrow, by our tests."], "caution": "The crystal's structure or ground state is in some doubt; see the notes after the results.", "values": {"host_band_gap_eV": 1.64, "stable_charges": [0], "transition_levels": [], "formation_energy_with_fermi_level_at_valence_band_top_eV": {"0": -0.1}, "formation_energy_with_fermi_level_in_mid_gap_eV": -0.1, "growth_for_these_energies": {"favours_the_defect": "most", "chemical_potentials_from_elements_at_0_K_eV": {"As": -0.07, "P": 0.0}, "in_equilibrium_with": ["solid GeP from the Materials Project", "solid GeAs from the Materials Project"]}}, "structure": {"cell": {"a": 10.056, "b": 14.477, "c": 3.504}, "sites": [["Ge", "4g", 0.0849, 0.1429, 0], ["Ge", "4h", 0.1978, 0.7686, 0.5], ["P", "4g", 0.1561, 0.2957, 0], ["P", "4g", 0.2242, 0.5486, 0], ["P", "4h", 0.0542, 0.8959, 0.5], ["P", "4h", 0.1123, 0.6121, 0.5]], "relaxed_in": "r²SCAN+rVV10", "starting_structure": "a guess, made by putting other elements into another crystal's structure, and relaxing or resizing it with learned potentials"}, "ground_state": {"method": "r²SCAN+rVV10", "program": "our DFT code", "energy_above_hull_meV_per_atom": 3, "magnetic_order": "none"}, "notes_on_the_results": {"notes": ["Aligned by the mean electrostatic potential, HSE06's valence-band top lies 0.23 eV below r²SCAN+rVV10's, and its conduction-band bottom 0.20 eV above r²SCAN+rVV10's, whose gap is 1.21 eV with the supercell's settings. Unless it is said below, a deep level stays put while those edges move, so its depth changes by that edge's shift.", "The defect is neutral at every Fermi level, with no level in the gap.", "At a charge of 0, it has 2 P at 2.40 Å and 1 Ge at 2.54 Å, where P had 2 P at 2.28 Å and 1 Ge at 2.42 Å.", "These energies put the crystal 3 meV per atom above its competing phases of other formulas, which is within the functional's error, so it is taken as level with them, which narrows the chemical potentials' range or fixes them.", "When neutral it costs about nothing, so it mixes freely with the host.", "The remaining notes are on the crystal's structure and ground state.", "Learned potentials relaxed some other structures of this formula and put them higher, and DFT didn't calculate them, so one may still be lower."], "on_the_method": {"known_error": "This sort of defect wasn't checked systematically, but donors' levels deeper than 0.1 eV were 0.4 eV from measured ones on average, and anion vacancies' 0.6 eV; formation energies were 0.5 eV off for Schottky and Frenkel pairs, nearly all in halides, and a like calculation of neutral oxygen vacancies was 0.8 eV off."}}, "run_times": {"this_property": ["Our DFT code, r²SCAN single point (24 atoms, 20 k-points): 12 s on 4 vCPUs (AMD EPYC).", "Our DFT code, r²SCAN single point (24 atoms, 84 k-points): 12 s on 16 vCPUs (AMD EPYC).", "Our DFT code, r²SCAN single point with band energies, 2 runs (24 atoms, 20 k-points): 8 s (bands at 14 k-points) and 15 s (bands at 43 k-points) on 16 vCPUs (AMD EPYC).", "Our DFT code, r²SCAN single point with band energies, 2 runs (24 atoms, 20 k-points): 14 s (bands at 7 k-points) and 17 s (bands at 12 k-points) on 4 vCPUs (AMD EPYC).", "Our DFT code, HSE06 single point with band energies (24 atoms, 32 k-points, bands at 3 k-points): 3.4 min on 32 vCPUs (Intel Xeon).", "Our DFT code, r²SCAN single point with band energies (24 atoms, 32 k-points, bands at 4 k-points): 28 s on 4 vCPUs (Intel Xeon).", "Our DFT code, r²SCAN DFPT Γ-point phonons, permittivity and Born charges with their ground state (24 atoms, 60 k-points, further k-points of its own for the field's response): 7.1 min on 16 vCPUs (Intel Xeon).", "pydefect, finite-size charge corrections, 11 runs: 2 to 4 s each on 4 vCPUs (AMD EPYC), summing to 33 s.", "Its runs, timed or not, include those on the perfect crystal, and any on an element, but not those behind its hull of competing phases."]}}